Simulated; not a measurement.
{"formula": "Sr2Au2Bi3", "space_group": "C2/m", "property": "Mössbauer parameters", "of": {"nucleus": "197Au"}, "method": {"name": "r²SCAN+rVV10", "program": "dft", "known_error": "Those of linear gold(I) were 11 to 38% too small, and those of square-planar gold(III) up to 1.9 mm/s off, most of all where the measured one is near zero."}, "notes": ["Spin–orbit coupling is left out, which can move the gradients at and beside Au and Bi. In our tests it moved some heavy elements' by next to nothing, and Bi's in Bi₂Se₃ by over half.", "The line was fitted to shifts from −1.47 to +2.45 mm/s, so one outside that range may be further off."], "structure": {"cell": {"a": 11.623, "b": 4.601, "c": 8.009, "beta": 110.5}, "sites": [["Sr", "4i", 0.3595, 0, 0.2046], ["Au", "4i", 0.335, 0, 0.7781], ["Bi", "2a", 0, 0, 0], ["Bi", "4i", 0.1154, 0, 0.4475]], "relaxed_in": "r²SCAN+rVV10", "starting_structure": "a calculated one from the Alexandria database"}, "values": {"sites": {"Au": {"isomer_shift_mm_per_s": null, "quadrupole_splitting_mm_per_s": 0.55, "Vzz_1e21_V_per_m2": 4.79, "asymmetry": 0.71, "Vzz_axis": "at 79° to its shortest bond (to Bi)"}}}, "ground_state": {"method": "r²SCAN+rVV10", "program": "dft", "energy_above_hull_meV_per_atom": 106, "magnetic_order": "none"}, "notes_on_the_results": {"notes": ["The parameters are for atoms at rest. Velocities are for the γ ray of 77.3 keV. The splitting has the sign of eQVzz, for the ground level's tabulated quadrupole moment Q of +547 mb (Stone, IAEA, INDC(NDS)-0833, 2021).", "At Au the isomer shift comes out as +4.42 mm/s.", "By Löwdin's projections in the DFT code, Au's d orbitals hold 9.69 electrons, and dxy + dx²−y² − (dxz + dyz)/2 − dz² is −0.01, with z along the axis of Vzz. These counts move charge from anions to cations, so they compare only between sites with like neighbours, and to about 0.03 electron. A positive imbalance makes Vzz more positive, but uneven p orbitals, which aren't counted, often outweigh it.", "The isomer shift is against a source in Pt, from the density at the nucleus by a straight line that is fitted to the measured shifts of 12 sites. It misses those by nearly a fifth of their range, so the shift isn't given as a value."]}, "run_times": {"this_property": ["r²SCAN+rVV10 single point with electric field gradients (7 atoms, 1,944 k-points): 2.0 min on 16 vCPUs (Intel Xeon).", "r²SCAN+rVV10 single point with electric field gradients on a coarser k-mesh as a check (7 atoms, 972 k-points): 42 s on 4 vCPUs (Intel Xeon).", "r²SCAN+rVV10 single point (7 atoms, 480 k-points): 17 s on 16 vCPUs (AMD EPYC).", "Together these used 40 vCPU-minutes."]}}